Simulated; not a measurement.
{"series": "GaN with n Sb on cation sites, in a cell of 48 formula units, stress-free", "what_changes": "the number n", "about": "These values are gathered from the members' own records, and the series may have further members that aren't given here. A pair of members is compared in the methods that have both. The methods disagree on it if two put it in opposite orders, each by more than any stated margin, and it's otherwise too close to tell if one is within that margin. Signs are counted likewise. A percentage is null where the mean size is within the margin. Agreement between methods doesn't show that they're right.", "quantities": [{"quantity": "the rock salt phase's energy over the wurtzite phase's, in meV per formula unit", "methods_and_checks": ["DFT, from structures that the learned potential PET-MAD proposed. Each semilocal functional has its own relaxations, and any other method is a single point on those of r²SCAN+rVV10. Rock salt's cations are always quasi-random. The nearest checks against measurements follow, for r²SCAN+rVV10. The dopant's share past which rock salt is lower than wurtzite, against where it first appears in films: 33% off on 4 values (mark 25%). This missed our marks. It's 49% against 35 to 40% in AlScN, 37% against 58% in ZnMgO, and 19% against 30% in AlCrN."], "members": [{"member": "n = 0 (Ga48N48)", "r²SCAN+rVV10": 891.3, "r²SCAN": 947.1, "PBEsol": 860.5, "LDA": 880.6, "HSE06": 955.1, "RPA@r²SCAN": 882.7}, {"member": "n = 2 (Ga46Sb2N48)", "note": "Its own record lists a doubt. In the rock salt phase the DFT code warned of cancelled_moments. In r²SCAN+rVV10 the rock salt phase has almost no gap, for which the run's four k-points are few.", "r²SCAN+rVV10": 840.6, "r²SCAN": 894.7, "PBEsol": 791.4, "LDA": 810.2, "HSE06": 911.0}, {"member": "n = 4 (Ga44Sb4N48)", "note": "Its own record lists a doubt. In r²SCAN+rVV10 the rock salt phase has almost no gap, for which the run's four k-points are few.", "r²SCAN+rVV10": 811.4, "r²SCAN": 862.4, "PBEsol": 752.0, "LDA": 772.3, "HSE06": 877.6}, {"member": "n = 8 (Ga40Sb8N48)", "note": "No value, as the rock salt phase distorted past our own limit of 0.40 Å rms."}, {"member": "n = 12 (Ga36Sb12N48)", "note": "No value, as the rock salt phase distorted past our own limit of 0.40 Å rms."}, {"member": "n = 16 (Ga32Sb16N48)", "note": "No value, as the rock salt phase distorted past our own limit of 0.40 Å rms."}], "agreement": {"margin": 2.0, "all methods": {"on_each_member's_sign": {"agree": 3, "disagree": 0}, "on_each_pair's_order": {"agree": 3, "disagree": 0}}, "r²SCAN against r²SCAN+rVV10": {"on_each_member's_sign": {"agree": 3, "disagree": 0}, "on_each_pair's_order": {"agree": 3, "disagree": 0}, "mean_difference": 53.6, "mean_absolute_difference_as_percent_of_the_mean_size": 6.3, "mean_absolute_difference_in_changes_between_members_as_percent_of_their_mean_size": 6.0}, "PBEsol against r²SCAN+rVV10": {"on_each_member's_sign": {"agree": 3, "disagree": 0}, "on_each_pair's_order": {"agree": 3, "disagree": 0}, "mean_difference": -46.5, "mean_absolute_difference_as_percent_of_the_mean_size": 5.5, "mean_absolute_difference_in_changes_between_members_as_percent_of_their_mean_size": 35.8}, "LDA against r²SCAN+rVV10": {"on_each_member's_sign": {"agree": 3, "disagree": 0}, "on_each_pair's_order": {"agree": 3, "disagree": 0}, "mean_difference": -26.7, "mean_absolute_difference_as_percent_of_the_mean_size": 3.2, "mean_absolute_difference_in_changes_between_members_as_percent_of_their_mean_size": 35.5}, "HSE06 against r²SCAN+rVV10": {"on_each_member's_sign": {"agree": 3, "disagree": 0}, "on_each_pair's_order": {"agree": 3, "disagree": 0}, "mean_difference": 66.8, "mean_absolute_difference_as_percent_of_the_mean_size": 7.9, "mean_absolute_difference_in_changes_between_members_as_percent_of_their_mean_size": 8.3}}}, {"quantity": "the wurtzite phase's gap, in eV", "methods_and_checks": ["DFT, from structures that the learned potential PET-MAD proposed. Each semilocal functional has its own relaxations, and any other method is a single point on those of r²SCAN+rVV10. The gap counts a defect's level. The nearest checks against measurements follow. The HSE06 gap, against AlScN, AlBN, AlYN and ZnMgO films: 12% off on 13 values (mark 10%); the changes are 39% off; 7 of 8 go the right way. This missed our marks."], "members": [{"member": "n = 0 (Ga48N48)", "r²SCAN+rVV10": 2.37, "r²SCAN": 2.36, "PBEsol": 1.89, "LDA": 2.13, "HSE06": 3.26, "G₀W₀@r²SCAN": 3.6}, {"member": "n = 2 (Ga46Sb2N48)", "r²SCAN+rVV10": 0.97, "r²SCAN": 0.96, "PBEsol": 0.66, "LDA": 0.83, "HSE06": 1.62}, {"member": "n = 4 (Ga44Sb4N48)", "r²SCAN+rVV10": 0.85, "r²SCAN": 0.86, "PBEsol": 0.56, "LDA": 0.69, "HSE06": 1.5}, {"member": "n = 8 (Ga40Sb8N48)", "r²SCAN+rVV10": 0.48, "r²SCAN": 0.46, "PBEsol": 0.35, "LDA": 0.4, "HSE06": 0.9}, {"member": "n = 12 (Ga36Sb12N48)", "r²SCAN+rVV10": 0.75, "r²SCAN": 0.75, "PBEsol": 0.52, "LDA": 0.59, "HSE06": 1.2}, {"member": "n = 16 (Ga32Sb16N48)", "r²SCAN+rVV10": 0.83, "r²SCAN": 0.93, "PBEsol": 0.67, "LDA": 0.71, "HSE06": 1.16}], "agreement": {"margin": 0.03, "all methods": {"on_each_member's_sign": {"agree": 6, "disagree": 0}, "on_each_pair's_order": {"agree": 12, "disagree": 2, "too_close_to_tell": 1}}, "r²SCAN against r²SCAN+rVV10": {"on_each_member's_sign": {"agree": 6, "disagree": 0}, "on_each_pair's_order": {"agree": 13, "disagree": 0, "too_close_to_tell": 2}, "mean_difference": 0.0117, "mean_absolute_difference_as_percent_of_the_mean_size": 2.4, "mean_absolute_difference_in_changes_between_members_as_percent_of_their_mean_size": 6.6}, "PBEsol against r²SCAN+rVV10": {"on_each_member's_sign": {"agree": 6, "disagree": 0}, "on_each_pair's_order": {"agree": 13, "disagree": 0, "too_close_to_tell": 2}, "mean_difference": -0.267, "mean_absolute_difference_as_percent_of_the_mean_size": 25.6, "mean_absolute_difference_in_changes_between_members_as_percent_of_their_mean_size": 22.3}, "LDA against r²SCAN+rVV10": {"on_each_member's_sign": {"agree": 6, "disagree": 0}, "on_each_pair's_order": {"agree": 14, "disagree": 0, "too_close_to_tell": 1}, "mean_difference": -0.15, "mean_absolute_difference_as_percent_of_the_mean_size": 14.4, "mean_absolute_difference_in_changes_between_members_as_percent_of_their_mean_size": 9.3}, "HSE06 against r²SCAN+rVV10": {"on_each_member's_sign": {"agree": 6, "disagree": 0}, "on_each_pair's_order": {"agree": 13, "disagree": 1, "too_close_to_tell": 1}, "mean_difference": 0.565, "mean_absolute_difference_as_percent_of_the_mean_size": 54.2, "mean_absolute_difference_in_changes_between_members_as_percent_of_their_mean_size": 36.4}}}, {"quantity": "the barrier to uniform reversal by the layered hexagonal structure, in meV per formula unit", "methods_and_checks": ["DFT, from structures that the learned potential PET-MAD proposed. Each semilocal functional has its own relaxations, and any other method is a single point on those of r²SCAN+rVV10. A barrier is its top over the starting state, so it leaves out the larger climb from any lower structure on the way. Barriers have no measured values. The nearest checks against measurements follow, for r²SCAN+rVV10. The steepest slope of a uniform reversal's energy against its polarisation, in stress-free cells, against alloy films' coercive fields: 4.0 times as large on 9 values (mark 50%). This missed our marks. In clamped AlScN it's 6 times. Films switch by nuclei and moving walls. That slope's relative changes, against those of coercive fields: the changes are 39% off; 12 of 14 go the right way. This met our marks."], "members": [{"member": "n = 0 (Ga48N48)", "r²SCAN+rVV10": 490.2, "r²SCAN": 495.4, "PBEsol": 468.1, "LDA": 487.0, "HSE06": 489.7, "RPA@r²SCAN": 488.3}, {"member": "n = 2 (Ga46Sb2N48)", "note": "No value, for a reason that its own record gives."}, {"member": "n = 4 (Ga44Sb4N48)", "note": "No value, for a reason that its own record gives."}, {"member": "n = 8 (Ga40Sb8N48)", "note": "No value, for a reason that its own record gives."}, {"member": "n = 12 (Ga36Sb12N48)", "note": "Its own record lists a doubt. In images of the route by the layered hexagonal structure, the DFT code warned of lower_state_not_reached.", "r²SCAN+rVV10": 429.1, "r²SCAN": 424.8, "PBEsol": 398.5, "LDA": 414.6, "HSE06": 424.2}, {"member": "n = 16 (Ga32Sb16N48)", "note": "No value, as the reversed state had 2 of its 24 columns turn back."}], "agreement": {"margin": 2.0, "all methods": {"on_each_member's_sign": {"agree": 2, "disagree": 0}, "on_each_pair's_order": {"agree": 1, "disagree": 0}}, "r²SCAN against r²SCAN+rVV10": {"on_each_member's_sign": {"agree": 2, "disagree": 0}, "on_each_pair's_order": {"agree": 1, "disagree": 0}, "mean_difference": 0.45, "mean_absolute_difference_as_percent_of_the_mean_size": 1.0, "mean_absolute_difference_in_changes_between_members_as_percent_of_their_mean_size": 15.5}, "PBEsol against r²SCAN+rVV10": {"on_each_member's_sign": {"agree": 2, "disagree": 0}, "on_each_pair's_order": {"agree": 1, "disagree": 0}, "mean_difference": -26.3, "mean_absolute_difference_as_percent_of_the_mean_size": 5.7, "mean_absolute_difference_in_changes_between_members_as_percent_of_their_mean_size": 13.9}, "LDA against r²SCAN+rVV10": {"on_each_member's_sign": {"agree": 2, "disagree": 0}, "on_each_pair's_order": {"agree": 1, "disagree": 0}, "mean_difference": -8.85, "mean_absolute_difference_as_percent_of_the_mean_size": 1.9, "mean_absolute_difference_in_changes_between_members_as_percent_of_their_mean_size": 18.5}, "HSE06 against r²SCAN+rVV10": {"on_each_member's_sign": {"agree": 2, "disagree": 0}, "on_each_pair's_order": {"agree": 1, "disagree": 0}, "mean_difference": -2.7, "mean_absolute_difference_as_percent_of_the_mean_size": 0.6, "mean_absolute_difference_in_changes_between_members_as_percent_of_their_mean_size": 7.2}}}, {"quantity": "the barrier on the lowest free path found, in meV per formula unit", "methods_and_checks": ["DFT, from structures that the learned potential PET-MAD proposed. Each semilocal functional has its own relaxations, and any other method is a single point on those of r²SCAN+rVV10. A barrier is its top over the starting state, so it leaves out the larger climb from any lower structure on the way. On a free path the rows of atoms needn't reverse in step, so its barrier depends on the cell's size. The main method is r²SCAN+rVV10. The other methods have only the saddle that is highest in the main one. Barriers have no measured values. The nearest checks against measurements follow, for r²SCAN+rVV10. The steepest slope of a uniform reversal's energy against its polarisation, in stress-free cells, against alloy films' coercive fields: 4.0 times as large on 9 values (mark 50%). This missed our marks. In clamped AlScN it's 6 times. Films switch by nuclei and moving walls. That slope's relative changes, against those of coercive fields: the changes are 39% off; 12 of 14 go the right way. This met our marks."], "members": [{"member": "n = 0 (Ga48N48)", "r²SCAN+rVV10": 126.2, "r²SCAN": 120.0, "LDA": 126.6, "HSE06": 116.4}, {"member": "n = 2 (Ga46Sb2N48)", "note": "Its own record lists a doubt. r²SCAN+rVV10 found no saddle near the free path's top, which was only relaxed across PET-MAD's path, and wasn't relaxed in other functionals. The free path's top lies at 3.43 eV a cell in PET-MAD and 5.70 in r²SCAN+rVV10, where an atom has moved 0.79 Å from the path. So the search is a poor guide here, and it wasn't tested that this saddle still joins the two states.", "HSE06": 107.9}, {"member": "n = 4 (Ga44Sb4N48)", "note": "Its own record lists a doubt. r²SCAN+rVV10 found no saddle near the free path's top, which was only relaxed across PET-MAD's path, and wasn't relaxed in other functionals. The free path's top lies at 3.58 eV a cell in PET-MAD and 4.99 in r²SCAN+rVV10, where an atom has moved 0.70 Å from the path. So the search is a poor guide here, and it wasn't tested that this saddle still joins the two states.", "HSE06": 96.7}, {"member": "n = 8 (Ga40Sb8N48)", "note": "Its own record lists a doubt. The free path's top lies at 1.69 eV a cell in PET-MAD and 2.91 in r²SCAN+rVV10, where an atom has moved 0.34 Å from the path. So the search is a poor guide here, and it wasn't tested that this saddle still joins the two states.", "r²SCAN": 55.0, "PBEsol": 60.3, "LDA": 65.2, "HSE06": 51.5}, {"member": "n = 12 (Ga36Sb12N48)", "note": "Its own record lists a doubt. r²SCAN+rVV10 found no saddle near the free path's top, which was only relaxed across PET-MAD's path, and wasn't relaxed in other functionals.", "HSE06": 41.6}, {"member": "n = 16 (Ga32Sb16N48)", "note": "No value, for a reason that its own record gives."}]}, {"quantity": "the polarisation that reverses by the layered hexagonal structure, in μC/cm²", "methods_and_checks": ["DFT, from structures that the learned potential PET-MAD proposed. Each semilocal functional has its own relaxations, and any other method is a single point on those of r²SCAN+rVV10. The nearest checks against measurements follow, for r²SCAN+rVV10. The polarisation, against the remanent one of AlScN, AlBN, AlYN, AlGdN, GaScN and ZnMgO films: 7% off on 15 values (mark 10%); the changes are 37% off; 6 of 6 go the right way. This met our marks."], "members": [{"member": "n = 0 (Ga48N48)", "r²SCAN+rVV10": 134.2, "r²SCAN": 133.5, "PBEsol": 133.7, "LDA": 136.6}, {"member": "n = 2 (Ga46Sb2N48)", "r²SCAN+rVV10": 128.8, "r²SCAN": 128.0, "PBEsol": 128.5, "LDA": 131.3}, {"member": "n = 4 (Ga44Sb4N48)", "r²SCAN+rVV10": 131.2, "r²SCAN": 130.6, "PBEsol": 130.7, "LDA": 133.4}, {"member": "n = 8 (Ga40Sb8N48)", "note": "No value, for a reason that its own record gives."}, {"member": "n = 12 (Ga36Sb12N48)", "note": "Its own record lists a doubt. In images of the route by the layered hexagonal structure, the DFT code warned of lower_state_not_reached.", "r²SCAN+rVV10": 124.0, "LDA": 125.2}, {"member": "n = 16 (Ga32Sb16N48)", "note": "No value, as the reversed state had 2 of its 24 columns turn back."}], "agreement": {"margin": 0.3, "all methods": {"on_each_member's_sign": {"agree": 4, "disagree": 0}, "on_each_pair's_order": {"agree": 6, "disagree": 0}}, "LDA against r²SCAN+rVV10": {"on_each_member's_sign": {"agree": 4, "disagree": 0}, "on_each_pair's_order": {"agree": 6, "disagree": 0}, "mean_difference": 2.08, "mean_absolute_difference_as_percent_of_the_mean_size": 1.6, "mean_absolute_difference_in_changes_between_members_as_percent_of_their_mean_size": 12.4}, "r²SCAN against r²SCAN+rVV10": {"on_each_member's_sign": {"agree": 3, "disagree": 0}, "on_each_pair's_order": {"agree": 3, "disagree": 0}, "mean_difference": -0.7, "mean_absolute_difference_as_percent_of_the_mean_size": 0.5, "mean_absolute_difference_in_changes_between_members_as_percent_of_their_mean_size": 3.7}, "PBEsol against r²SCAN+rVV10": {"on_each_member's_sign": {"agree": 3, "disagree": 0}, "on_each_pair's_order": {"agree": 3, "disagree": 0}, "mean_difference": -0.433, "mean_absolute_difference_as_percent_of_the_mean_size": 0.3, "mean_absolute_difference_in_changes_between_members_as_percent_of_their_mean_size": 3.7}}}]}